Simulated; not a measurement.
{"formula": "Na2CdSnS4", "space_group": "I-4", "property": "the gap and the moments in a hybrid functional", "method": {"name": "a hybrid functional, starting from the crystal as relaxed in r²SCAN+rVV10", "program": "dft", "settings": {"hybrid": "r2SCANh"}, "run_in": "r²SCANh", "as_run": ["The DFT code calculated the crystal as relaxed in r²SCAN+rVV10, with no atom moved, in r²SCANh, which has 10% exact exchange at every range, with the rest of exchange and correlation from r²SCAN."], "in_general": "Bands and any moments are made self-consistent in the hybrid from the ground state's magnetic order, with atoms held and without spin–orbit coupling. The less a crystal screens, the more exact exchange it needs. In our tests against 125 nonmagnetic solids' measured gaps, HSE06 was mostly nearer where PBE0 gave under 5 eV, which averaged 0.5 too wide. PBE0 was nearer above. Beyond 6.5 eV both fell short. The DFT code gives the levels and the moments, and our own scripts find the band edges among them."}, "notes": ["The DFT code calculated the crystal as relaxed in r²SCAN+rVV10, with no atom moved, in r²SCANh, which has 10% exact exchange at every range, with the rest of exchange and correlation from r²SCAN."], "structure": {"cell": {"a": 6.538, "c": 9.685}, "sites": [["Na", "2a", 0, 0, 0], ["Na", "2c", 0, 0.5, 0.25], ["Cd", "2b", 0, 0, 0.5], ["Sn", "2d", 0, 0.5, 0.75], ["S", "8g", 0.2122, 0.2657, 0.6243]], "relaxed_in": "r²SCAN+rVV10", "starting_structure": "a calculated one from the Materials Project"}, "values": {"band_gap_by_r²SCANh_in_eV": 3.01}, "notes_on_the_results": {"notes": ["Band gap (r²SCANh): 3.01 eV, direct, at Γ. r²SCAN+rVV10's own gap is 2.37 eV, and direct."]}, "run_times": {"this_calculation": ["r²SCANh single point with band energies (8 atoms, 48 k-points, bands at 3 k-points): 17 s on 16 vCPUs (AMD EPYC)."]}}